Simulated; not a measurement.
{"formula": "Rh4Al", "space_group": "I4/m", "property": "orbital make-up of the electronic states", "method": {"name": "r²SCAN, with Löwdin's projections of the states", "program": "our DFT code", "known_error": "In our tests on 61 crystals, our DFT code and VASP agreed within 0.05 eV on a centre and 1 point on a share nine times in ten, but another choice of orbitals often changes a share by 10 to 60% of itself, and typically moves a centre by 0.1 eV, or by 0.3 for an early metal's d and 0.7 for a metal's p."}, "notes": ["Our DFT code projects the states on free atoms' orbitals, made orthogonal by Löwdin's method, and our own script averages over energy, so counts and shares are approximate.", "A shell's centre is the mean energy of the middle 80% of its filled states, over all its element's atoms, and its marks are the means around their 10% and 90% points. Its count includes its share of the bonds, so a formally empty shell has one too.", "Energies are from the Fermi level, and states are counted down to −12 eV, or −17 for Al 3p. A shell may have gaps between its marks, so its centre is a mean and needn't be a level. Weight in a distant band can pull a mark far out, and the centre too.", "Densities of states are of both spins, and are converged to about 5%, except beside narrow peaks and in dips. Those at the Fermi level are averaged over about 0.1 eV, so beside a steep edge they take in its tail.", "The rest of the states lies in shells that aren't named, such as most elements' outer s, or in no orbital, as between the atoms. Most metals' empty p shells aren't projected on, so their neighbours' counts and shares take in part of that weight."], "values": {"filled_shells": {"Rh 4d": {"electrons_per_atom": 8.2, "centre_eV": -2.93, "lower_mark_eV": -5.3, "upper_mark_eV": -0.7}, "Al 3p": {"electrons_per_atom": 2.1, "centre_eV": -3.95, "lower_mark_eV": -6.0, "upper_mark_eV": -1.2}}, "states_at_the_fermi_level_per_eV_per_atom": 1.08, "mean_states_per_eV_per_atom_in_ranges_from_the_fermi_level": {"−1.5 to 0 eV": 1.2, "−0.3 to 0 eV": 0.9, "0 to 0.3 eV": 0.8, "0 to 1.5 eV": 0.71}, "shares_at_the_fermi_level_percent": {"Rh 4d": 93, "Al 3p": 3, "the rest": 4}, "states_at_the_fermi_level_per_eV_per_atom_of_its_element": {"Rh 4d": 1.26, "Al 3p": 0.13}}, "structure": {"cell": {"a": 5.982, "c": 3.825}, "sites": [["Rh", "8h", 0.1976, 0.3976, 0], ["Al", "2a", 0, 0, 0]], "relaxed_in": "r²SCAN", "starting_structure": "a calculated one from the Alexandria database"}, "ground_state": {"method": "r²SCAN", "program": "our DFT code", "energy_above_hull_meV_per_atom": 58, "magnetic_order": "none"}, "notes_on_the_results": {"notes": ["Within 1.5 eV of the Fermi level the density of states, per eV and atom and averaged over about 0.1 eV, is highest (1.56) at −0.60 eV. Within 1.5 eV of the Fermi level it is lowest (0.33) at the upper end of that range."]}, "run_times": {"this_property": ["Our DFT code, r²SCAN single point with density of states (5 atoms, 11×11×11 k-mesh, 20×20×20 k-mesh for the density of states): 14 s on 16 vCPUs (AMD EPYC)."]}}